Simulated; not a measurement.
{"step": "CH3CH(CH3)OH* → CH3CH(CH3)O* + H*", "covered_by": "chd*, 3 in the cell, or 1.9 a nm²", "abbreviations": {"chd": "1,3-cyclohexadiene, C6H8"}, "face": "Ru(0001)", "about": "Part of a network of reactions for the thermal atomic layer deposition of Ru on itself. The slab was cut from the crystal at rev-vdW-DF2's lattice (a = 2.711, c = 4.276 Å), and is 6.4 Å thick, with its lowest 50% of atoms held. In rev-vdW-DF2's tests of this slab with Cl, CO and an adatom, a finer k-mesh than the energies' moved an energy of adsorption by up to 0.01 eV (0.5%), a wider cell (where the site was the same) by 0.01 eV (0.6%), and more held layers by 0.07 eV (3.3%), where the percentages are of those energies' mean size.", "method": "Plane-wave PAW DFT in our DFT code. rev-vdW-DF2 made the structures and vibrations, from starts that learned potentials proposed, and r²SCAN+rVV10, optB88-vdW and RPBE are single points on those structures. optB88-vdW is close kin to rev-vdW-DF2, so their agreement shows little. RPBE has no dispersion, so it binds large fragments too weakly, to the slab and to each other. A star marks what is adsorbed. Energies are electronic, with no zero-point energy unless they say so. PET-MAD ran with D3 dispersion. The slab is Ru100, with its lowest 50 atoms held, in a cell of 1.59 nm² by 25 Å, with a dipole correction. Its k-mesh is 2×2 shifted for structures and 3×3 shifted for energies, which are extrapolated from a Gaussian smearing of 0.2 eV. Each energy had a search for lower electronic states. rev-vdW-DF2's also tested for a magnet, and the other methods have spin only where it found one. In a bond or a structure the slab's atoms are marked (s) and the layer's (l), and z is from the slab's highest atom under the layer alone. Atoms count as bonded within 1.22 times the sum of their covalent radii plus 0.1 Å, and hollows of different stacking aren't told apart. Wavenumbers are with the slab held still, so by the reduced mass the stretch of a bond to one of its atoms is too low, by up to about half where that atom is much the lighter. The layer is held still too, so the stretch of a heavy atom's bond to one of its light atoms can be several times too low. The layer's copies are spectators, and whatever the equation names is added to them. Every structure has that same count, which stay whole on the slab but are arranged anew, and its energy is taken against the layer alone, as its own search arranged it, which needn't be the lowest way. What is added can squeeze the spectators into the rest of a small cell, which can cost more than on a wide face at this coverage. Only a metal atom that is added, bare or in a complex, may bond to spectators, and not if one of its ligands is their like. Any other bond to one counts as another species, and so as another step. Whether such a layer would form, or last at a process's temperature, isn't tested here. Each reactant and product is at its lowest found, in a cell of its own with the whole layer.", "the_layer_alone_in_rev-vdW-DF2": {"copies_by_their_bonds": {"C to 1 Ru (×3); C to 2 Ru; H to 1 Ru": 3}}, "search": "The learned potential PET-MAD began 18 scans and 40 guesses with the bonds half made, tried tops in 64 further arrangements of the spectators, and refined the lowest. DFT tried 3 of its lowest paths, and a lower one may exist. Moves between sites, of the spectators too, are taken to be faster than the step.", "known_errors": ["Against 15 barriers of small molecules on Ru, Rh, Ir and NiAl, derived from measurements (three are those of functionals that match molecular beams, one of them RPBE), the mean absolute error was 0.41 eV (46% of the mean size) in rev-vdW-DF2, 0.50 (55%) in r²SCAN+rVV10, 0.35 (39%) in optB88-vdW and 0.16 (18%) in RPBE. On average rev-vdW-DF2 put the 7 from the gas 0.56 eV (77%) too low, the 5 splittings on the surface 0.29 eV (31%) too low and the 3 recombinations 0.28 eV (22%) too high. In rev-vdW-DF2, 29 differences between them of over 0.2 eV (0.87 on average) were 58% off, and 86% had the right sign. So rev-vdW-DF2 missed our pass mark (0.2 eV and 25%, with differences under 50% off and 85% right in sign). RPBE met it. Trends between faces are barely tested. No measured case had a halogen, a precursor or a large ligand, or was on Mo or a silicide.", "That check is of clean faces. Among spectators only two values were checked, water's binding among O on Ru and CO's barrier to burning among O on Rh (with 0.44 of a layer, against the measured 0.5), and the mean absolute error was 0.18 eV (20% of the mean size) in rev-vdW-DF2, 0.33 (37%) in r²SCAN+rVV10, 0.18 (21%) in optB88-vdW and 0.27 (30%) in RPBE. These are too few for a pass.", "A lower arrangement may exist. A fragment that is no step's reactant has seldom had such a start.", "Of 161 random states and tops on covered faces, a search twice as long from another seed found one lower by over 0.1 eV for 29 (18%), by 1.12 eV at most, and only a higher one for 25. It found one for 1 of the 2 that had none.", "In 14 random cases with no spin in the narrower cells, VASP's r²SCAN+rVV10 gave the saddles' heights over their two ends within 0.008 eV of this program's on average (1.0% of their mean size), and 0.04 eV at worst."], "outcome": "The top is a saddle that was converged on DFT's forces, with a negative curvature along its mode. DFT relaxations from its two sides gave the structures before and after it. Those could stop at 0.05 eV/Å, so either may be a shelf and no true minimum.", "top_above_the_reactants_eV": {"covered": {"rev-vdW-DF2": 0.47, "optB88-vdW": 0.59, "RPBE": 0.68}, "clean": {"rev-vdW-DF2": 0.7, "r²SCAN+rVV10": 0.75, "optB88-vdW": 0.75, "RPBE": 0.87}}, "top_above_the_free_molecule_eV": {"covered": {"rev-vdW-DF2": -0.29, "r²SCAN+rVV10": -0.43, "optB88-vdW": -0.34, "RPBE": 0.97, "range": "1.40 eV, 276% of their mean size (0.14 eV without RPBE)", "signs": "differ, but only by RPBE's"}, "clean": {"rev-vdW-DF2": -0.22, "r²SCAN+rVV10": -0.36, "optB88-vdW": -0.22, "RPBE": 0.84}}, "rise_of_the_top_from_the_clean_face_eV": {"rev-vdW-DF2": -0.08, "r²SCAN+rVV10": -0.07, "optB88-vdW": -0.12, "RPBE": 0.13, "range": "0.25 eV, of values near zero (0.05 eV without RPBE)", "signs": "differ, but only by RPBE's"}, "rates": {"about": "By transition-state theory, at kT/h over the highest in free energy of the top and the two sides, with no tunnelling, diffusion or count of equivalent paths. Where two fragments meet, a constant is per site, and is to be multiplied by both coverages. The adsorbate's atoms vibrate harmonically on a rigid slab, with imaginary modes and those under 50 cm⁻¹ raised to that, which understates the entropy of what is loosely bound. They leave out the layer's own vibrations and the entropy of its arrangements. The products apart have no energy here, so no rise to them is counted.", "°C": [200, 300, 400], "forward": {"rev-vdW-DF2_zero_point_change_to_the_top_eV": -0.23, "rev-vdW-DF2_prefactor_over_the_top_at_300_°C_per_s": "3.0e+12", "log10_rate_constant_per_s": {"rev-vdW-DF2": [9.9, 10.4, 10.8], "r²SCAN+rVV10": [11.3, 11.6, 11.8], "optB88-vdW": [8.6, 9.3, 9.8], "RPBE": [7.6, 8.5, 9.1], "range": [3.7, 3.1, 2.7], "range_without_RPBE": [2.7, 2.3, 2.0]}}, "from_the_gas": {"about": "Of an ideal gas that is trapped at every collision, and then either leaves or takes this step, on 15 sites a nm². It assumes a free way to where the path begins, which may be a ready hole in the layer, so the real chance may be orders of magnitude lower.", "collisions_per_site_and_s_at_10_Pa": [10000.0, 9500.0, 8700.0], "log10_chance_per_collision_if_the_way_in_is_free": {"rev-vdW-DF2": [-0.1, -0.2, -0.5], "r²SCAN+rVV10": [0.0, 0.0, -0.1], "optB88-vdW": [0.0, -0.1, -0.3], "RPBE": [-12.6, -11.0, -9.9], "range": [12.6, 11.0, 9.8], "range_without_RPBE": [0.1, 0.2, 0.4]}}}, "in_rev-vdW-DF2": {"apart": {"CH3CH(CH3)OH*": "O to 1 Ru", "H*": "H to 3 Ru"}, "along_the_path": {"before": {"eV_against_the_top_on_the_structures_mesh": -0.46, "parting_O11–H12_Å": 1.0, "bonded": "no bond to the slab"}, "top": {"eV_against_the_top_on_the_structures_mesh": 0.0, "parting_O11–H12_Å": 1.42, "bonded": "O to 1 Ru; H to 1 Ru"}, "after": {"eV_against_the_top_on_the_structures_mesh": -1.12, "parting_O11–H12_Å": 2.97, "bonded": "O to 2 Ru; H to 3 Ru"}}, "at_the_top": {"bonds_to_the_slab_Å": {"O11–Ru(s)": [2.19], "H12–Ru(s)": [1.86]}, "own_bonds_Å": {"C1–C5": 1.52, "C5–C7": 1.52, "C5–O11": 1.42}, "bader_charge_e": -0.41, "bader_charges_e": {"C1": 0.02, "C5": 0.52, "C7": 0.02, "O11": -0.99}, "work_function_eV": {"the_layer_alone": 3.68, "with_it": 3.62}, "wavenumbers_cm-1": "952i 55 59 90 141 193 218 222 274 376 432 512 603 818 874 888 911 929 1085 1116 1144 1258 1283 1328 1344 1404 1417 1428 1437 2506 2890 2922 2962 2991 2993 3004", "to_the_nearest_spectators_Å": ["H8–H(l) 2.13", "O11–H(l) 2.40", "H12–H(l) 2.41"], "structure_Å": "C1 0.00 0.00 3.82; H2 0.48 0.71 4.51; H3 -0.65 -0.67 4.40; H4 0.79 -0.61 3.34; C5 -0.79 0.75 2.76; H6 -1.21 -0.03 2.05; C7 -1.97 1.53 3.31; H8 -2.48 2.05 2.47; H9 -2.70 0.86 3.79; H10 -1.64 2.29 4.04; O11 0.07 1.62 2.05; H12 0.87 0.82 1.20; Ru(s) -0.22 1.91 -0.10; Ru(s) 1.17 -0.43 -0.15; H(l) -4.31 3.13 2.43; H(l) -0.25 3.97 2.40; H(l) 2.91 0.66 2.47"}}, "notes": ["Some of the clean face's values are from a cell of another width.", "In RPBE the reactant lies above the free molecule at this structure, so barriers and rates from that state mean little there."], "doubts": ["The barrier to getting through the layer from the gas has no estimate here, and may be what limits this step."], "run_times": ["a search for a fragment's layers with the learned potential PET-MAD (226 atoms): 4,389 s on 16 vCPUs (AMD EPYC).", "anneals by molecular dynamics, and relaxations with a learned potential, and not DFT (142 atoms): 111 s on one shared H100.", "relaxations with a learned potential, and not DFT (142 atoms): 1 s on one shared H100.", "rev-vdW-DF2 relaxation of a slab in our DFT code, 4 runs (142 atoms): 220 to 379 s each on 16 vCPUs (AMD EPYC).", "rev-vdW-DF2 single point on a slab in our DFT code, with a search for lower electronic states, 3 runs (142 to 154 atoms): 130 to 1,893 s each on 16 vCPUs (AMD EPYC, Intel Xeon).", "a search for a fragment's poses with the learned potential PET-MAD (112 atoms): 652 s on 16 vCPUs (Intel Xeon).", "a search for a step's saddles with the learned potential PET-MAD, 2 runs (112 to 154 atoms): 726 to 741 s each on 16 vCPUs (AMD EPYC, Intel Xeon).", "a search for a fragment's poses among spectators with the learned potential PET-MAD (154 atoms): 643 s on 16 vCPUs (Intel Xeon).", "rev-vdW-DF2 search for a saddle and its ends in our DFT code, with the learned potential PET-MAD choosing the steps (154 atoms): 2,228 s on 16 vCPUs (Intel Xeon).", "r²SCAN+rVV10 single point on a slab in our DFT code, with a search for lower electronic states, 2 runs (142 to 154 atoms): 298 to 821 s each on 16 vCPUs (AMD EPYC, Intel Xeon).", "optB88-vdW single point on a slab in our DFT code, with a search for lower electronic states, 2 runs (142 to 154 atoms): 106 to 278 s each on 16 vCPUs (AMD EPYC, Intel Xeon).", "RPBE single point on a slab in our DFT code, with a search for lower electronic states, 2 runs (142 to 154 atoms): 69 to 111 s each on 16 vCPUs (AMD EPYC).", "rev-vdW-DF2 force constants of an adsorbate by finite differences in our DFT code, 2 runs (154 atoms): 2,495 to 3,189 s each on 16 vCPUs (Intel Xeon)."]}